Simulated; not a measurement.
{"property": "binding energies and charge levels of a defect pair", "host": "wurtzite GaN", "formula": "GaN", "space_group": "P6_3mc", "defect": "Be on a site of Ga next to Be on a site of Ga", "symbol": "Be_Ga–Be_Ga", "method": "The defects' values and the gaps are calculated by DFT, and not measured. The main ones are the hybrid HSE06's, with r²SCAN's beside them where those were obtained. The program is the DFT code, a plane-wave PAW code, at 420 eV, with one mean-value k-point in each supercell. In every functional the cell is held at r²SCAN's lattice, and the host's sites and the distances between them are r²SCAN's. At each charge r²SCAN relaxed many starts in the small cell (sites, bonds made or broken, spins and random moves), and the best of those in the main cell. HSE06 then relaxed the best few at the charges that might be stable, with further starts where a carrier might settle on one atom. Charged cells have Kumagai and Oba's correction (Phys. Rev. B 89, 195205), by our own code, with the static permittivity. Band edges are the perfect crystal's in the same functional, a hybrid's from a coarse mesh plus r²SCAN's change to a fine one, and they aren't shifted to the measured gap. As a check of the size, r²SCAN's lowest structures were relaxed again in the large cell. There is no spin–orbit coupling, dispersion term or vibrational energy. Each run's spin is collinear and fixed. Open shells with no net spin were tried only on dangling bonds in a covalent crystal, or where some moments had turned over by themselves. Holes on separate anions were mostly tried only with parallel spins, so their net spin is undecided.", "known_error": "Against 60 measured levels of pairs, most of them in Si and none a deep one in an oxide, this method's HSE06 missed by 0.09 eV on average and by at most 0.42, so close levels or spins may be in the wrong order, and 14 of the 60 came out metastable or at or beyond a band's edge. Against 18 measured binding energies HSE06 missed by 0.21 eV on average and by at most 0.74, nearly always binding too strongly. Other functionals' values weren't checked against measurements. Levels in wide-gap oxides and nitrides are probably less sure, since they move with the share of exact exchange. The large cell moved about 95% of r²SCAN's levels and bindings by 0.09 eV or less, though it tends to move a layered host's further. Searching 61 defects again, with three times the random moves, found a lower state in HSE06 for 5 of them, by 0.2 to 0.5 eV, and at 7 of 183 stable charges.", "definitions": "The two parts are nearest neighbours of their kinds of site, and an interstitial lies beside its partner or on an atom beside it. A binding energy is the separate parts' energy less the pair's, so it's positive where they attract. At a fixed charge the parts share it in the cheapest way that their counted states allow, which may leave a hole (h⁺) or an electron (e⁻) to the crystal. At a given Fermi level each has its own stable charge, and electrons come and go at that level. A neutral defect is the lowest of its neutral state and its charged ones with their carriers given to the crystal, at the band's edge or self-trapped. Each charge has the lowest sites, shape and spin that were found for it, so a level may join states on unlike sites. Levels are thermodynamic. Stable charges, structures and unlabelled values are HSE06's. A level at or just beyond an edge is of a localised state, and may lie inside the real gap, above all where HSE06's is too narrow. Another functional's values are for the same charges, from its own valence band, and may lie outside its own gap. They're left out where no such state was obtained in it, or its lowest isn't counted. A state isn't counted if a carrier has over 30% of its weight spread on the far half of the atoms, so shallow, hydrogen-like levels are missing, and such a donor or acceptor shows as charged across the gap. Nor is one in which the host breaks down at an extreme charge, by joining its anions with more holes than the parts bring or by further atoms leaving their sites, though most that have a milder charge's shape do count, as do most pairs with v_O at +2. Such states weren't searched in full. A state's energy is its cell's less the perfect cell's, with its electrons exchanged at the valence band's top and no reservoir for its atoms. Its nearest atoms are in Å from its middle. An atom's moment is the spin in its share of the cell, which can be a neighbour's dangling bond's. A small v is a vacancy.", "notes_with_values_in_HSE06_unless_they_name_another_method": ["Some of these results are doubtful; see the notes after them."], "band_gap_eV": {"HSE06": 3.2, "r2SCAN": 2.35}, "binding_energies": {"at_fixed_charge": [{"reaction": "Be_Ga(0) + Be_Ga(0) + h⁺ → Be_Ga–Be_Ga(+1)", "binding_eV": {"HSE06": 1.1}}, {"reaction": "Be_Ga(-1) + Be_Ga(0) → Be_Ga–Be_Ga(-1)", "binding_eV": {"HSE06": 0.29, "r2SCAN": 0.26}}, {"reaction": "Be_Ga(-1) + Be_Ga(-1) → Be_Ga–Be_Ga(-2)", "binding_eV": {"HSE06": -0.54, "r2SCAN": -0.54, "r2SCAN_in_the_large_cell": -0.53}}], "by_fermi_level_in_HSE06": [{"fermi_level": "the valence band's top", "reaction": "Be_Ga(0) + Be_Ga(0) → Be_Ga–Be_Ga(+1) + e⁻", "binding_eV": {"HSE06": 1.1}}, {"fermi_level": "mid-gap", "reaction": "Be_Ga(-1) + Be_Ga(-1) → Be_Ga–Be_Ga(-2)", "binding_eV": {"HSE06": -0.54}}, {"fermi_level": "the conduction band's bottom", "reaction": "Be_Ga(-1) + Be_Ga(-1) → Be_Ga–Be_Ga(-2)", "binding_eV": {"HSE06": -0.54}}], "between_neutral_defects_in_HSE06": {"binding_eV": {"HSE06": 0.43}, "with_their_carriers_in_the_crystal": []}, "further_apart_in_r2SCAN": {"charge": -2, "about": "Some pairings beyond nearest neighbours, on the nearest pair's kinds of site, each relaxed once at its spin, with no search. A negative energy means that it's bound more strongly.", "pairings": [{"sites_apart_Å": 4.5, "energy_above_the_nearest_pair_eV": {"r2SCAN": -0.23}}, {"sites_apart_Å": 4.5, "energy_above_the_nearest_pair_eV": {"r2SCAN": -0.22}}]}}, "stable_charges_in_HSE06": [1, -1, -2], "charge_transition_levels": [{"transition": "(+1/-1)", "above_valence_band_eV": {"HSE06": 0.61, "r2SCAN": -0.04, "r2SCAN_in_the_large_cell": -0.03}, "below_conduction_band_in_HSE06_eV": 2.59}, {"transition": "(-1/-2)", "above_valence_band_eV": {"HSE06": 1.24, "r2SCAN": 0.71, "r2SCAN_in_the_large_cell": 0.68}, "below_conduction_band_in_HSE06_eV": 1.96}], "levels_of_metastable_charges_between": [{"transition": "(+1/0)", "above_valence_band_eV": {"HSE06": 0.66}, "below_conduction_band_in_HSE06_eV": 2.53}, {"transition": "(0/-1)", "above_valence_band_eV": {"HSE06": 0.55}, "below_conduction_band_in_HSE06_eV": 2.64}], "parts_alone": {"Be_Ga": {"stable_charges_in_HSE06": [0, -1], "charge_transition_levels": [{"transition": "(0/-1)", "above_valence_band_eV": {"HSE06": 0.41, "r2SCAN": -0.09}, "below_conduction_band_in_HSE06_eV": 2.79}]}}, "states": [{"method": "HSE06", "charge": 1, "stable_for_fermi_levels_eV": [0.0, 0.61], "net_spin_μB": 1, "structure": "One Be lies 0.33 Å from a 4-fold site of Ga, with 4 N at 1.65 to 1.94 Å. One Be lies 0.49 Å from a 4-fold site of Ga, with 3 N at 1.70 Å. Those two atoms are 3.53 Å apart. Of the host's other atoms, these have drawn together: N–N from 3.18 to 1.38 Å. Of the host's other atoms, these have drawn apart: N–Ga from 1.95 to 3.21 Å. Its largest moments, in μB, are 0.42 on N and 0.36 on N.", "energy_eV": {"HSE06": 7383.294}, "of_which_Kumagai_Oba_correction_eV": -0.012, "nearest_atoms": ["Be -1.76 0.02 0.00", "Be 1.76 -0.02 0.00", "N -1.80 1.48 -0.76", "N -1.80 -0.21 1.65", "N 1.40 1.46 -0.74", "N 2.86 -1.08 -0.74", "N 1.40 -0.23 1.64", "N -1.16 -1.42 -0.98", "N -2.54 -1.45 -1.00"]}, {"method": "HSE06", "charge": 0, "stable_for_fermi_levels_eV": null, "net_spin_μB": 0, "structure": "One Be lies on a 4-fold site of Ga, with 4 N at 1.68 to 1.76 Å. One Be lies 0.48 Å from a 4-fold site of Ga, with 3 N at 1.70 to 1.71 Å. Those two atoms are 3.56 Å apart. Of the host's other atoms, these have drawn together: N–N from 3.18 to 1.59 Å. Of the host's other atoms, these have drawn apart: N–Ga from 1.95 to 2.92 Å.", "energy_eV": {"HSE06": 7383.959}, "of_which_Kumagai_Oba_correction_eV": 0}, {"method": "HSE06", "charge": -1, "stable_for_fermi_levels_eV": [0.61, 1.24], "net_spin_μB": 1, "structure": "One Be lies 0.44 Å from a 4-fold site of Ga, with 3 N at 1.70 to 1.72 Å. One Be lies on a 4-fold site of Ga, with 4 N at 1.77 to 1.83 Å. Those two atoms are 3.60 Å apart. Its largest moments, in μB, are 0.81 on N.", "energy_eV": {"HSE06": 7384.512}, "of_which_Kumagai_Oba_correction_eV": 0.339, "nearest_atoms": ["Be 0.82 -0.47 -1.53", "Be -0.82 0.47 1.53", "N -0.64 0.37 -1.73", "N 2.30 0.38 -1.72", "N 0.83 -2.18 -1.72", "N 0.69 -0.39 1.18", "N -2.26 -0.41 0.91", "N -0.77 2.16 0.91", "N -0.77 0.45 3.37"], "next_state_found": {"method": "HSE06", "higher_by_eV": {"HSE06": 0.03}, "net_spin_μB": 1, "structure": "One Be lies on a 4-fold site of Ga, with 4 N at 1.78 to 1.82 Å. One Be lies 0.42 Å from a 4-fold site of Ga, with 3 N at 1.71 to 1.72 Å. Those two atoms are 3.58 Å apart. Its largest moments, in μB, are 0.82 on N."}}, {"method": "HSE06", "charge": -2, "stable_for_fermi_levels_eV": [1.24, 3.2], "net_spin_μB": 0, "structure": "One Be lies on a 4-fold site of Ga, with 4 N at 1.80 to 1.89 Å. One Be lies on a 4-fold site of Ga, with 4 N at 1.81 to 1.86 Å. Those two atoms are 3.04 Å apart.", "energy_eV": {"HSE06": 7385.75}, "of_which_Kumagai_Oba_correction_eV": 1.011, "nearest_atoms": ["Be -0.76 0.44 1.24", "Be 0.76 -0.44 -1.24", "N 0.69 -0.40 0.58", "N -0.69 0.40 -1.92", "N -2.29 -0.41 0.70", "N -0.79 2.19 0.70", "N 2.29 0.41 -1.89", "N 0.79 -2.19 -1.89", "N -0.79 0.45 3.13"]}], "search": {"charges_tried": [-4, -3, -2, -1, 0, 1, 2], "r2SCAN_relaxations_in_the_small_cell": 334, "r2SCAN_relaxations_in_the_main_cell": 28, "HSE06_relaxations": 27}, "host_crystal": {"lattice": "relaxed in r²SCAN", "primitive_cell_Å": ["3.1830 0.0000 0.0000", "-1.5915 2.7566 0.0000", "0.0000 0.0000 5.1833"], "atoms_Å": ["Ga 0.0000 1.8377 0.0001", "Ga 1.5915 0.9189 2.5917", "N 0.0000 1.8377 1.9530", "N 1.5915 0.9189 4.5447"], "static_permittivity_in_r2SCAN_xx_yy_zz": [9.6, 9.6, 10.6], "supercells": {"small": {"atoms": 72, "nearest_image_Å": 9.9}, "main": {"atoms": 156, "nearest_image_Å": 12.6, "matrix": [[3, -1, 1], [-2, -3, 2], [1, -2, -2]], "k_point": [0.23, 0.27, 0.25]}, "large": {"atoms": 312, "nearest_image_Å": 16.4}}}, "notes_on_the_results": {"notes_with_values_in_HSE06_unless_they_name_another_method": ["Be_Ga–Be_Ga(+1) has more bonds between the host's anions than at -2, so its further holes may be held by the rearranged host as much as by the defect.", "Be_Ga–Be_Ga(+2) has a state in which atoms of the host have joined or left their sites to take the further holes, which isn't counted. It would lie under the less positive charges for a Fermi level below 0.27 eV."]}, "run_times": ["search of many r²SCAN relaxations, four at a time, in the small cell, 9 runs (72 atoms): 389 to 1,550 s each on 16 vCPUs (AMD EPYC).", "r²SCAN relaxation, in the main cell, 33 runs: 49 to 284 s each on 8 vCPUs (AMD EPYC).", "HSE06 band edges, in the primitive cell (4 atoms): 11 s on 32 vCPUs (AMD EPYC).", "r²SCAN band edges, in the primitive cell, 2 runs (4 atoms): 6 to 9 s each on 32 vCPUs (AMD EPYC).", "HSE06 relaxation, in the main cell, 28 runs: 6 to 24 s each on one H100.", "r²SCAN relaxation, in the large cell: 58 s on 32 vCPUs (AMD EPYC).", "r²SCAN relaxation, in the large cell, 3 runs: 5 to 10 s each on one H100."]}